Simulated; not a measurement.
{"formula": "CeCrOSe2", "space_group": "C2/m", "property": "relaxed structure and formation energy", "method": {"name": "r²SCAN", "program": "dft", "known_error": "On magnetic metals in our tests, it missed measured formation enthalpies by 0.08 eV per atom and volumes by 2% on average."}, "notes": ["A learned potential took the relaxation's first steps, and DFT finished it. No distortion of lower symmetry was looked for, except any that an order of spins or orbitals brings, so the crystal may be unstable against one.", "The hull is built from a list of measured and predicted phases of these elements, in the same method. Most of those were relaxed by a learned potential and then loosely by DFT, which in a few left the potential's cell as it was.", "In our tests the cohesive energies of 22 transition metals missed by 0.4 eV per atom on average, and a compound carries its elements' errors in proportion.", "The states at the Fermi level are averaged over about 0.1 eV.", "A label such as Cr1 counts that element's sites, in the structure's order.", "Our list of phases has no other structure of this formula, so none was compared.", "r²SCAN leaves the 4f electron of trivalent Ce at the Fermi level, which can make an insulator a metal. A partly filled 4f shell has several states in r²SCAN, and a calculation can end in one that is up to 0.1 eV per atom above the lowest.", "Without a U, r²SCAN can turn an insulating sulfide or selenide with moments into a metal, as r²SCAN did GaV₄S₈ in our tests, though most such metals had no gap in HSE06 either.", "r²SCAN can give a metal moments that are too large, or that the real one lacks, and can choose the wrong order.", "The moment on Ce is the spin alone, without the orbital moment, which opposes the spin and is usually larger."], "values": {"formation_energy_eV_per_atom": -2.12, "energy_above_hull_meV_per_atom": 0, "cohesive_energy_eV_per_atom": 5.19, "band_gap_eV": 0.0, "states_at_fermi_level_per_eV_per_atom": 0.45, "unenhanced_sommerfeld_coefficient_mJ_per_K2_per_mol_of_atoms": 1.05, "density_g_per_cm3": 6.49, "volume_Å3_per_atom": 18.72, "magnetic_order": "ferromagnetic", "kind_of_order_is_decided_in_this_method": true, "net_moment_μB_per_formula_unit": 4.0, "dimensions_of_bonding": 3, "is_polar": false, "nearest_neighbours_Å": {"Cr–O": 2.0, "Ce–O": 2.35, "Cr–Se": 2.55}, "neighbours": {"Ce": "3 O (2 at 2.35 and 1 at 2.42 Å) and 6 Se (2 at 3.15, 2 at 3.20 and 2 at 3.27 Å) [1 more Se at 3.90 Å]", "Cr1": "6 Se (4 at 2.55 and 2 at 2.56 Å) [CrSe₆ octahedron, angles 81 to 99°]", "Cr2": "2 O at 2.00 Å (180° apart) and 4 Se at 2.60 Å [CrO₂Se₄ octahedron, angles 84 to 96°]", "O": "1 Cr at 2.00 Å and 3 Ce (2 at 2.35 and 1 at 2.42 Å)", "Se1": "3 Cr (1 at 2.56 and 2 at 2.60 Å) and 3 Ce (1 at 3.20 and 2 at 3.27 Å)", "Se2": "2 Cr at 2.55 Å (99° apart) and 3 Ce (2 at 3.15 and 1 at 3.20 Å)"}, "shortest_distances_of_other_pairs_Å": {"Ce–Cr": 3.56, "Ce–Ce": 3.78, "Cr–Cr": 3.86}, "lowest_mixture_of_other_formulas": [{"formula": "Cr3Se4", "space_group": "C2/m", "share_of_atoms": 0.4, "formation_energy_eV_per_atom": -0.826, "structure_is_from": "the Materials Project"}, {"formula": "Ce4O4Se3", "space_group": "Pbam", "share_of_atoms": 0.314, "formation_energy_eV_per_atom": -3.111, "structure_is_by_analogy": true}, {"formula": "Ce2OSe2", "space_group": "Pnma", "share_of_atoms": 0.214, "formation_energy_eV_per_atom": -2.791, "structure_is_by_analogy": true}, {"formula": "Cr2O3", "space_group": "R-3c", "share_of_atoms": 0.071, "formation_energy_eV_per_atom": -2.435, "structure_is_from": "the Materials Project"}], "energy_above_that_mixture_meV_per_atom": -40}, "structure": {"cell": {"a": 11.69, "b": 3.865, "c": 8.287, "beta": 90.46}, "sites": [["Ce", "4i", 0.2274, 0, 0.306], ["Cr", "2a", 0, 0, 0], ["Cr", "2d", 0, 0.5, 0.5], ["O", "4i", 0.3338, 0, 0.5574], ["Se", "4i", 0.0467, 0, 0.6989], ["Se", "4i", 0.3598, 0, 0.9695]], "relaxed_in": "r²SCAN", "before_relaxation": {"source": "a calculated one from the Materials Project", "space_group": "C2/m", "cell": {"a": 11.542, "b": 3.926, "c": 8.395, "beta": 90.49}, "sites": [["Ce", "4i", 0.2281, 0, 0.3082], ["Cr", "2a", 0, 0, 0], ["Cr", "2d", 0, 0.5, 0.5], ["O", "4i", 0.3276, 0, 0.563], ["Se", "4i", 0.0522, 0, 0.7033], ["Se", "4i", 0.3545, 0, 0.9642]]}}, "notes_on_the_results": {"notes": ["Through its 3 O and 6 Se, Ce shares faces with 2 Ce and 2 Cr, edges with 4 Ce and 4 Cr, and corners with 4 Ce and 4 Cr. Through its 6 Se, Cr1 shares faces with 2 Ce, edges with 4 Ce and 2 Cr, and corners with 4 Ce and 4 Cr (Cr–Se–Cr 125°). Through its 2 O and 4 Se, Cr2 shares faces with 2 Ce, edges with 4 Ce and 2 Cr, and corners with 4 Ce and 4 Cr (Cr–Se–Cr 125°).", "The formation energy is relative to fcc Ce, antiferromagnetic bcc Cr, O₂ molecules and trigonal Se.", "The Ce₄O₄Se₃ in the mixture lies 59 meV per atom below a measured form, which is in space group Amm2 (COD 4305044).", "The relaxed crystal is itself among the listed phases, one from the Materials Project, and the Materials Project or the COD lists a sample in its space group."]}, "run_times": {"relaxation_and_ground_state": ["r²SCAN single point, 2 runs (10 atoms): 70 s (48 k-points, spin-polarised) and 2.3 min (240 k-points, light settings) on 4 vCPUs (AMD EPYC).", "r²SCAN single point, 19 runs (spin-polarised): from 32 s (10 atoms, 240 k-points, light settings) to 9.6 min (20 atoms, 216 k-points) on 16 vCPUs (AMD EPYC), summing to 50 min.", "r²SCAN relaxation, 3 runs (spin-polarised): from 2.0 min (10 atoms, 432 k-points, 2 steps) to 7.7 min (20 atoms, 216 k-points, 6 steps) on 16 vCPUs (AMD EPYC), summing to 14 min.", "r²SCAN single point with band energies, 3 runs (10 atoms, 432 k-points, spin-polarised): from 2.5 min to 5.5 min (both of those: bands at 315 k-points) on 16 vCPUs (AMD EPYC), summing to 11 min.", "Together these used 20 vCPU-hours."]}}